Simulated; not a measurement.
{"step": "CH3NH* → CH3N* + H*", "face": "TiSi(210)", "about": "Part of a network of reactions for the thermal atomic layer deposition of TiSi on itself. The slab was cut from the crystal at rev-vdW-DF2's lattice (a = 6.520, b = 3.632, c = 4.994 Å), and is 8.2 Å thick, with its lowest 56% of atoms held and Si outermost. In rev-vdW-DF2 it had the lowest surface energy of 38 endings of 9 low-index faces that aren't polar, each in its smallest cell, at chemical potentials midway between those of the film's equilibria with its two neighbouring solids. In rev-vdW-DF2's tests of this slab with Cl, CO and an adatom, a finer k-mesh than the energies' moved an energy of adsorption by up to 0.005 eV (0.3%), a wider cell (where the site was the same) by 0.006 eV (0.4%), and more held layers by 0.03 eV (1.6%), where the percentages are of those energies' mean size.", "method": "Plane-wave PAW DFT in our DFT code. rev-vdW-DF2 made the structures and vibrations, from starts that learned potentials proposed, and r²SCAN+rVV10, optB88-vdW and RPBE are single points on those structures. optB88-vdW is close kin to rev-vdW-DF2, so their agreement shows little, and RPBE has no dispersion, so it binds large fragments too weakly. A star marks what is adsorbed. Each fragment is alone in its cell on a clean face, where a film that grows is crowded and rough. Energies are electronic, with no zero-point energy unless they say so. The slab is Ti32Si32, with its lowest 36 atoms held, in a cell of 0.97 nm² by 25 Å, with a dipole correction. Its k-mesh is 2×2 shifted for structures and 3×3 shifted for energies, which are extrapolated from a Gaussian smearing of 0.2 eV. Each energy had a search for lower electronic states. rev-vdW-DF2's also tested for a magnet, and the other methods have spin only where it found one. Wavenumbers are with the slab held still, so by the reduced mass the stretch of a bond to one of its atoms is too low, by up to about half where that atom is much the lighter. Reactants and products are each at their lowest found, and apart, from runs that aren't among those timed here. Atoms count as bonded within 1.22 times the sum of their covalent radii plus 0.1 Å, and hollows of different stacking aren't told apart.", "search": "The learned potential PET-MAD began 18 scans and 40 guesses with the bonds half made, and refined the lowest, which it also tried at 24 other places. Another learned potential climbed from 32 copies of the lowest tops. DFT tried 3 of the lowest paths, and a lower one may exist. Moves between sites and conformers are taken to be faster than the step. One calculator jumped between all these structures, which is the likely cause of any warning on its trajectory's energy.", "known_errors": ["Against 15 barriers of small molecules on Ru, Rh, Ir and NiAl, derived from measurements (three are those of functionals that match molecular beams, one of them RPBE), the mean absolute error was 0.41 eV (46% of the mean size) in rev-vdW-DF2, 0.50 (55%) in r²SCAN+rVV10, 0.35 (39%) in optB88-vdW and 0.16 (18%) in RPBE. On average rev-vdW-DF2 put the 7 from the gas 0.56 eV (77%) too low, the 5 splittings on the surface 0.29 eV (31%) too low and the 3 recombinations 0.28 eV (22%) too high. In rev-vdW-DF2, 29 differences between them of over 0.2 eV (0.87 on average) were 58% off, and 86% had the right sign. So rev-vdW-DF2 missed our pass mark (0.2 eV and 25%, with differences under 50% off and 85% right in sign). RPBE met it. Trends between faces are barely tested. No measured case had a halogen, a precursor or a large ligand, or was on Mo or a silicide.", "A random 162 steps were searched again on PET-MAD alone, about three times as hard and from another seed. In rev-vdW-DF2 its top was over 0.1 eV lower (about 14% of a typical barrier) in 24, and that much higher in 11. Only 10 of the lower ones were converged saddles that lead to the products, and those were at most 0.5 eV lower.", "As a test of the program alone, VASP made r²SCAN+rVV10 single points on the same structures for 1099 steps of smaller fragments without spin. Its barriers differed from our DFT code's by a mean 0.004 eV (0.6% of their mean size), and by at most 0.03."], "outcome": "The top is a saddle that was converged on DFT's forces, with a negative curvature along its mode. DFT relaxations from its two sides gave the structures before and after it. Those could stop at 0.05 eV/Å, so either may be a shelf and no true minimum.", "top_above_the_reactants_eV": {"rev-vdW-DF2": 0.76, "r²SCAN+rVV10": 0.86, "optB88-vdW": 0.81, "RPBE": 0.97, "range": "0.21 eV, 25% of their mean size (0.10 eV without RPBE)"}, "reaction_energy_eV": {"rev-vdW-DF2": -0.51, "r²SCAN+rVV10": -0.51, "optB88-vdW": -0.51, "RPBE": -0.27, "range": "0.24 eV, 53% of their mean size (0.00 eV without RPBE)", "signs": "agree"}, "rates": {"about": "By transition-state theory, at kT/h over the highest in free energy of the top and the two sides, with no tunnelling, diffusion or count of equivalent paths. Where two fragments meet, a constant is per site, and is to be multiplied by both coverages. The adsorbate's atoms vibrate harmonically on a rigid slab, with imaginary modes and those under 50 cm⁻¹ raised to that, which understates the entropy of what is loosely bound.", "°C": [200, 300, 400], "forward": {"rev-vdW-DF2_zero_point_change_to_the_top_eV": -0.18, "rev-vdW-DF2_prefactor_over_the_top_at_300_°C_per_s": "8.8e+12", "log10_rate_constant_per_s": {"rev-vdW-DF2": [6.7, 7.9, 8.7], "r²SCAN+rVV10": [5.6, 7.0, 7.9], "optB88-vdW": [6.2, 7.5, 8.3], "RPBE": [4.5, 6.1, 7.1], "range": [2.2, 1.8, 1.6], "range_without_RPBE": [1.1, 0.9, 0.8]}}, "backward": {"rev-vdW-DF2_zero_point_change_to_the_top_eV": -0.03, "rev-vdW-DF2_prefactor_over_the_top_at_300_°C_per_s": "1.1e+13", "log10_rate_constant_per_s": {"rev-vdW-DF2": [-0.3, 2.1, 3.8], "r²SCAN+rVV10": [-1.3, 1.2, 3.0], "optB88-vdW": [-0.8, 1.7, 3.4], "RPBE": [0.1, 2.4, 4.0], "range": [1.4, 1.2, 1.0], "range_without_RPBE": [1.0, 0.9, 0.8]}}}, "in_rev-vdW-DF2": {"apart": {"CH3NH*": "N to 1 Si and 1 Ti", "CH3N*": "N to 1 Si and 2 Ti", "H*": "H to 1 Si and 2 Ti"}, "along_the_path": {"before": {"eV_against_the_top_on_the_structures_mesh": -0.53, "parting_N5–H6_Å": 1.04, "bonded": "C to 1 Ti; H to 1 Ti; N to 1 Si and 2 Ti"}, "top": {"eV_against_the_top_on_the_structures_mesh": 0.0, "parting_N5–H6_Å": 1.4, "bonded": "N to 1 Si and 2 Ti; H to 1 Ti"}, "after": {"eV_against_the_top_on_the_structures_mesh": -1.29, "parting_N5–H6_Å": 2.58, "bonded": "N to 1 Si and 2 Ti; H to 1 Si and 2 Ti"}}, "at_the_top": {"bonds_to_the_slab_Å": {"N5–Si(s)": [1.81], "N5–Ti(s)": [2.19, 2.24], "H6–Ti(s)": [1.82]}, "own_bonds_Å": {"C1–H2": 1.1, "C1–H3": 1.1, "C1–H4": 1.1, "C1–N5": 1.48}, "bader_charge_e": -1.19, "bader_charges_e": {"C1": 0.31, "H2": 0.01, "H3": 0.02, "H4": 0.02, "N5": -1.52, "H6": -0.03}, "work_function_eV": {"clean": 4.59, "with_it": 4.12}, "d_band_centre_of_the_bonded_atoms_when_clean_eV": 1.05, "largest_move_of_a_slab_atom_Å": 0.32, "wavenumbers_cm-1": "1252i 113 136 147 293 380 500 727 1031 1092 1109 1396 1428 1440 1552 2903 2967 2989", "structure_Å": "C1 0.00 0.00 2.27; H2 0.20 -1.00 2.70; H3 -1.06 0.25 2.42; H4 0.61 0.74 2.83; N5 0.34 0.02 0.84; H6 0.88 1.30 0.68; Ti(s) -0.15 1.44 -0.83; Ti(s) -0.69 -1.49 -0.36; Si(s) 1.77 -0.78 0.08"}}, "run_times": ["a search for a fragment's poses with the learned potential PET-MAD (70 atoms): 124 s on 16 vCPUs (AMD EPYC).", "a search for a step's saddles with the learned potential PET-MAD (70 atoms): 619 s on 16 vCPUs (AMD EPYC).", "rev-vdW-DF2 search for a saddle and its ends in our DFT code, with the learned potential PET-MAD choosing the steps (70 atoms): 1,595 s on 16 vCPUs (Intel Xeon).", "rev-vdW-DF2 relaxation of a slab in our DFT code (64 atoms): 52 s on 16 vCPUs (Intel Xeon).", "rev-vdW-DF2 single point on a slab in our DFT code, with a search for lower electronic states, 3 runs (64 to 70 atoms): 60 to 368 s each on 16 vCPUs (AMD EPYC, Intel Xeon).", "r²SCAN+rVV10 single point on a slab in our DFT code, with a search for lower electronic states, 2 runs (64 to 70 atoms): 153 to 346 s each on 16 vCPUs (Intel Xeon).", "optB88-vdW single point on a slab in our DFT code, with a search for lower electronic states, 2 runs (64 to 70 atoms): 41 to 72 s each on 16 vCPUs (Intel Xeon).", "RPBE single point on a slab in our DFT code, with a search for lower electronic states, 2 runs (64 to 70 atoms): 26 to 32 s each on 16 vCPUs (AMD EPYC, Intel Xeon).", "searches for saddles and their ends with a learned potential, and not DFT (70 atoms): 18 s on one shared H100.", "rev-vdW-DF2 force constants of an adsorbate by finite differences in our DFT code (70 atoms): 381 s on 16 vCPUs (AMD EPYC)."]}